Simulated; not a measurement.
{"formula": "Sr2AlOsO6", "space_group": "Fm-3m", "property": "refractive index and optical absorption", "method": {"name": "r²SCAN by independent particles, moved to HSE06's gap, without excitons, local fields, phonons or spin–orbit coupling", "program": "dft", "known_error": "We have no test on magnets, and in our tests on 54 other crystals with direct gaps over 1.2 eV, it missed the refractive index measured below the gap by 3% on average."}, "notes": ["Spin–orbit coupling, which is left out, may change the gap and this spectrum.", "The onsets share the error of HSE06's gap. In our one test on a magnet of a 4d or 5d metal HSE06's gap was about 2 eV wider than the measured one, and in 44 magnetic insulators of 3d metals it missed by 0.7 eV on average.", "The remaining notes are on the crystal's structure and ground state.", "The magnetic orders were compared without spin–orbit coupling, which is strong on Os, and can change which is lowest.", "r²SCAN can choose the wrong magnetic order, or give one to a crystal that really has none."], "caution": "Some of these results are doubtful; see the notes after them.", "values": {"refractive_index_at_long_wavelengths": 2.25, "electronic_permittivity": 5.07, "refractive_index_at_589_nm": 2.47, "abbe_number": null, "onset_of_direct_absorption_at_1_per_μm_eV": 2.73, "onset_above_band_gap_eV": 1.0, "onset_of_direct_absorption_at_10_per_μm_eV": 2.82, "direct_absorption_at_589_nm_per_μm": 0, "efficiency_of_an_ideal_solar_cell_0.5_μm_thick_by_direct_absorption_percent": 6.8}, "structure": {"cell": {"a": 7.719}, "sites": [["Sr", "8c", 0.25, 0.25, 0.25], ["Al", "4a", 0, 0, 0], ["Os", "4b", 0.5, 0.5, 0.5], ["O", "24e", 0.2464, 0, 0]], "relaxed_in": "r²SCAN", "starting_structure": "a calculated one from the Alexandria database"}, "ground_state": {"method": "r²SCAN", "program": "dft", "energy_above_hull_meV_per_atom": 0, "magnetic_order": "antiferromagnetic"}, "notes_on_the_results": {"notes": ["Every transition is moved up by 1.21 eV, which makes the least direct gap 2.16 eV, as in HSE06. The band gap in HSE06 is 1.73 eV, and without phonons nothing is absorbed between the two.", "The transition across r²SCAN's least direct gap is weak: its Kane energy 2|p|²/m is 0.02 eV, as a mean over polarisations. That is summed over the 2 transitions within about 0.03 eV of the lowest. The first transition at that point whose mean Kane energy is 1 eV or more lies 0.71 eV higher.", "Direct absorption that is under 1 per μm, but can still matter in a thick piece, begins at the least direct gap of 2.16 eV.", "The polarisations' onsets lie close together: their spread, from where one reaches 1 per μm to where all do, is 0.06 eV.", "Up to 9 eV, the mean ε₂, smoothed by 0.1 eV, has peaks of 9.8 at 3.0 eV and 5.3 at 4.8 eV.", "The mean index rises by 0.3577 from 656 to 486 nm, for an Abbe number of 4.1, which doesn't count, since the crystal absorbs at or near those wavelengths.", "Sunlight (AM1.5G) offers 21.7 mA/cm² above the band gap of 1.73 eV, of which a film 500 nm thick on a mirror, with no reflection at its front, absorbs 5.3 by direct transitions. With only the radiative loss of a perfect absorber with that gap, a film's efficiency would be 6.8%. With so indirect a gap a real film also absorbs with a phonon's help, as silicon does, and could be far more efficient. That is as uncertain as the absorption near the edge.", "The shift exceeds the gap that it corrects, so the strength of the absorption near the edge is uncertain. Where that absorption is strong, the index is uncertain too, even at long wavelengths. In a magnet one shift for all transitions is crude, and those within an ion's own shell, which colour many such crystals, are missing. Its magnetic order, with its orbitals, has less symmetry than the given structure, and so adds to any difference between polarisations. Domains, or warmth, would average that part out. If p, d or f levels of Os form a band edge, spin–orbit coupling mixes them, which can brighten a weak or forbidden transition, though not one that parity forbids.", "The order of its spins splits polarisations that the given structure makes alike, so the spread of the onsets is unsure, and the birefringence may owe something to that order.", "HSE06 can hold up moments and open a false gap in a compound of a 4d or 5d metal that is really a metal, as many ruthenates and molybdates are.", "The remaining notes are on the crystal's structure and ground state.", "Without a U, the gap in r²SCAN of a compound with moments on an open d shell can be several times too narrow."]}, "run_times": {"this_property": ["HSE06 single point (20 atoms, 32 k-points, spin-polarised): 18 s on 16 vCPUs (Intel Xeon).", "r²SCAN single point with independent-particle optics (20 atoms, 245 k-points, 159 bands, k·p interpolation between the k-points, spin-polarised): 59 s on 16 vCPUs (Intel Xeon).", "r²SCAN single point with independent-particle optics (20 atoms, 245 k-points, 1 k-point for the optics, 56 empty bands, spin-polarised): 14 s on 16 vCPUs (Intel Xeon).", "Together these used 24 vCPU-minutes."]}}